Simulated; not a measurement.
{"formula": "Ir", "space_group": "P4_2/mnm", "property": "electric field gradients and quadrupole couplings", "method": {"name": "r²SCAN", "program": "dft", "known_error": "These runs use's own PAW data, which differ from the ground state's."}, "notes": ["The gradients are for atoms at rest. Vzz is the tensor's principal value of largest size. A coupling is the size of eQVzz/h, for the isotope's tabulated quadrupole moment Q (Stone, IAEA, INDC(NDS)-0833, 2021).", "Spin–orbit coupling is left out, which can move the gradients at and beside Ir. In our tests it moved some heavy elements' by next to nothing, and Bi's in Bi₂Se₃ by over half."], "caution": "Some of these results are doubtful; see the notes after them.", "structure": {"cell": {"a": 4.628, "c": 2.694}, "sites": [["Ir", "4f", 0.2027, 0.2027, 0]], "relaxed_in": "r²SCAN", "starting_structure": "a calculated one from the Alexandria database"}, "values": {"sites": {"Ir": {"Vzz_1e21_V_per_m2": 3.1, "asymmetry": 0.28, "Vzz_axis": "at right angles to c (towards a neighbouring Ir)", "isotope": "191Ir", "quadrupole_coupling_size_MHz": 61.2, "highest_NQR_line_MHz": 31.0}}}, "ground_state": {"method": "r²SCAN", "program": "dft", "energy_above_hull_meV_per_atom": 153, "magnetic_order": "none"}, "notes_on_the_results": {"notes": ["At Ir, a coarser mesh of k-points changes the gradient by 6%.", "By Löwdin's projections in the DFT code, Ir's d orbitals hold 7.85 electrons, and dxy + dx²−y² − (dxz + dyz)/2 − dz² is +0.11, with z along the axis of Vzz. These counts move charge from anions to cations, so they compare only between sites with like neighbours, and to about 0.03 electron. A positive imbalance makes Vzz more positive, but uneven p orbitals, which aren't counted, often outweigh it.", "The gradient at Ir is less sure than the known error says.", "The remaining notes are on the crystal's structure and ground state.", "Another structure of this formula, a measured one (COD 9008470) in space group Fm-3m, lies 153 meV per atom below the crystal."]}, "run_times": {"this_property": ["r²SCAN single point with electric field gradients (4 atoms, 16,762 k-points): 45 s on 4 vCPUs (Intel Xeon).", "r²SCAN single point with electric field gradients on a coarser k-mesh as a check (4 atoms, 6,750 k-points): 21 s on 4 vCPUs (Intel Xeon).", "r²SCAN single point (4 atoms, 3,400 k-points): 19 s on 4 vCPUs (AMD EPYC).", "Together these used 5.7 vCPU-minutes."]}}